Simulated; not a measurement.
{"formula": "BaPuS3", "space_group": "Pnma", "property": "refractive index and optical absorption", "method": {"name": "r²SCAN+rVV10 by independent particles, moved to HSE06's gap, without excitons, local fields, phonons or spin–orbit coupling", "program": "dft", "known_error": "We have no test on magnets, and in our tests on 54 other crystals with direct gaps over 1.2 eV, it missed the refractive index measured below the gap by 3% on average."}, "notes": ["Spin–orbit coupling, which is left out, splits a partly filled f shell, and may change the gap and this spectrum markedly.", "The onsets share the error of HSE06's gap. We have no test on such magnets, and in our tests on four magnetic dioxides of actinides HSE06 missed the measured gap by 0.3 eV on average.", "The remaining notes are on the crystal's structure and ground state.", "A partly filled 5f shell has several states in r²SCAN, and a calculation can end in one that is up to 0.1 eV per atom above the lowest, with another gap and another ranking of the magnetic orders.", "r²SCAN puts the filled 5f levels of plutonium too high and the empty ones too low, so the real gap may be much wider than r²SCAN's.", "r²SCAN+rVV10 can choose the wrong magnetic order, or give one to a crystal that really has none."], "caution": "Some of these results are doubtful; see the notes after them.", "structure": {"cell": {"a": 7.494, "b": 10.299, "c": 7.119}, "sites": [["Ba", "4c", 0.0629, 0.25, 0.4827], ["Pu", "4a", 0, 0, 0], ["S", "4c", 0.476, 0.25, 0.5851], ["S", "8d", 0.2013, 0.5435, 0.699]], "relaxed_in": "r²SCAN+rVV10", "starting_structure": "a calculated one from the Alexandria database"}, "values": {"refractive_index_at_long_wavelengths": 2.63, "electronic_permittivity": 6.9, "refractive_index_at_589_nm": 3.44, "refractive_index_at_589_nm_by_polarisation": {"along a": 3.67, "along b": 3.48, "along c": 3.16}, "birefringence_at_long_wavelengths": 0.112, "birefringence_at_589_nm": 0.511, "abbe_number": null, "onset_of_direct_absorption_at_1_per_μm_eV": 1.9, "onset_above_band_gap_eV": 0.28, "onset_of_direct_absorption_at_10_per_μm_eV": 2.09, "direct_absorption_at_589_nm_per_μm": 12, "efficiency_of_an_ideal_solar_cell_0.5_μm_thick_by_direct_absorption_percent": 22.3}, "ground_state": {"method": "r²SCAN+rVV10", "program": "dft", "energy_above_hull_meV_per_atom": 0, "magnetic_order": "ferromagnetic"}, "notes_on_the_results": {"notes": ["Every transition is moved up by 1.12 eV, which makes the least direct gap 1.63 eV, as in HSE06. That is also its band gap, to within 0.02 eV.", "The transition across r²SCAN+rVV10's least direct gap, at Γ, is forbidden or nearly so: its Kane energy 2|p|²/m is under 0.01 eV. The first transition at that point whose mean Kane energy is 1 eV or more lies 2.06 eV higher.", "The polarisations' onsets lie close together: their spread, from where one reaches 1 per μm to where all do, is 0.07 eV.", "Up to 9 eV, the mean ε₂, smoothed by 0.1 eV, has peaks of 6.5 at 2.5 eV, 6.1 at 5.5 eV and 5.8 at 7.0 eV.", "Light of 589 nm lies above the direct gap, so the index there is the real part of a complex one, which we haven't tested and which can change fast with the wavelength. The mean index doesn't rise from 656 nm to 486, where it is 3.17 and 2.85, so it has no Abbe number.", "Sunlight (AM1.5G) offers 24.9 mA/cm² above the band gap of 1.62 eV, of which a film 500 nm thick on a mirror, with no reflection at its front, absorbs 18.5. With only the radiative loss of a perfect absorber with that gap, a film's efficiency would be 22.3%. That is as uncertain as the absorption near the edge.", "The shift exceeds the gap that it corrects, so the strength of the absorption near the edge is uncertain. Where that absorption is strong, the index is uncertain too, even at long wavelengths. In a magnet one shift for all transitions is crude, and those within an ion's own shell, which colour many such crystals, are missing. With Pu, spin–orbit coupling could lower the edge by anything from almost nothing to about 1.2 eV, and no value from this spectrum is corrected for that. If p, d or f levels of Pu form a band edge, spin–orbit coupling mixes them, which can brighten a weak or forbidden transition, though not one that parity forbids. r²SCAN+rVV10 misplaces the f levels of Pu, so the transitions from or to them are unreliable.", "The remaining notes are on the crystal's structure and ground state.", "The ground state's moments on plutonium are the spins alone, without the orbital moments that spin–orbit coupling brings. The real moments on plutonium, and their order, may be quite different, or they may vanish."]}, "run_times": {"this_property": ["HSE06 single point with band energies (20 atoms, 18 k-points, bands at 8 k-points, spin-polarised): 12 min on 16 vCPUs (AMD EPYC).", "HSE06 single point with band energies (20 atoms, 18 k-points, bands at 8 k-points, spin-polarised): 19 min on 32 vCPUs (Intel Xeon).", "PBEsol+U single point, 3 runs (20 atoms, 4 k-points, spin-polarised): 31 s to 2.6 min each on 4 vCPUs (Intel Xeon), summing to 5.4 min.", "PBEsol+U search for the lowest filling of the orbitals (20 atoms, 4 k-points, spin-polarised, light settings): 6.2 min on 4 vCPUs (Intel Xeon).", "r²SCAN+rVV10 single point with independent-particle optics, 2 runs (20 atoms, 128 k-points, spin-polarised): 4.6 min (1 k-point for the optics, 99 empty bands) and 23 min (166 empty bands, k·p interpolation between the k-points) on 16 vCPUs.", "Together these used 22 vCPU-hours."]}}